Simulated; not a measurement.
{"formula": "Pd2AuGa", "space_group": "P4/mmm", "property": "plasma frequency and Fermi velocity", "method": {"name": "r²SCAN", "program": "The DFT code and BoltzTraP2 26.3.1", "known_error": "In our tests on 28 metals, its plasma frequencies missed the measured ones by 13% in the median and were mostly too high, most of all in the magnets Fe and FeSn, at 1.7 and 2.6 times the measured."}, "notes": ["BoltzTraP2 interpolated the bands from 1917 irreducible k-points. The sums over the Fermi surface are at 300 K, without spin–orbit coupling. The plasma frequency is Drude's, unscreened. All electrons are taken to have one mean free path λ, which isn't calculated. Correlations that make electrons heavier are left out."], "values": {"plasma_frequency_eV": 2.76, "rms_fermi_velocity_1e5_m_per_s": 5.76, "resistivity_times_mean_free_path_1e-16_ohm_m2": 39.7, "lowest_plasma_frequency_eV": 2.49, "highest_plasma_frequency_eV": 3.24, "resistivity_times_mean_free_path_along_best_axis_1e-16_ohm_m2": 30.2, "resistivity_times_mean_free_path_along_worst_axis_1e-16_ohm_m2": 47.1}, "structure": {"cell": {"a": 4.019, "c": 3.799}, "sites": [["Pd", "2e", 0, 0.5, 0.5], ["Au", "1a", 0, 0, 0], ["Ga", "1c", 0.5, 0.5, 0]], "relaxed_in": "r²SCAN", "starting_structure": "a calculated one from the Alexandria database"}, "ground_state": {"method": "r²SCAN", "program": "dft", "energy_above_hull_meV_per_atom": 50, "magnetic_order": "none"}, "notes_on_the_results": {"notes": ["The plasma frequency is 2.49 eV in the ab plane and 3.24 along c, with a root mean square of 2.76. On their own k-mesh, these sums have 0.14 states per eV and atom at the Fermi level.", "The resistivity times λ is 47.1 × 10⁻¹⁶ Ω m² in the ab plane and 30.2 along c, with a harmonic mean of 39.7."]}, "run_times": {"this_property": ["r²SCAN single point with band energies, 6 runs (4 atoms, 686 k-points): from 7 s (bands at 125 k-points) to 12 s (bands at 320 k-points) on 4 vCPUs (AMD EPYC), summing to 58 s.", "r²SCAN single point with band energies (4 atoms, 686 k-points, bands at 1,917 k-points): 9 s on 16 vCPUs (AMD EPYC).", "BoltzTraP2, band interpolation and Boltzmann transport, 4 runs (4 atoms, 4 bands): from 5 s (125 irreducible k-points) to 27 s (1,917 irreducible k-points) on 4 vCPUs (Intel Xeon), summing to 46 s.", "Together these used 9.3 vCPU-minutes."]}}